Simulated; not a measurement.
{"formula": "MgTi2O5", "space_group": "P2_1", "property": "Bader charges", "method": {"name": "r²SCAN, with Bader's analysis of the density", "program": "our DFT code", "known_error": "In our tests on over 100 crystals, our DFT code's and VASP's mean charges of an element differed by 0.01 e in the median, and by about 0.3 e at most, in perchlorates, where our DFT code's match a calculation with all the electrons."}, "notes": ["Sites are numbered by element in the order of the structure's list, and are given only where an element's atoms differ by 0.05 e or more.", "A Bader charge is not an oxidation state: in a salt it's usually smaller, and in an alloy it also counts how the atoms share the space.", "Our own script averages the atoms' charges, and gives any maximum of the density on a bond between two like atoms of a non-metal or metalloid to those atoms.", "The remaining notes are on the crystal's structure and ground state.", "In a wide-gap oxide of Ti, V, Nb, Ta, Mo or W, the gap in r²SCAN is typically 0 to 15% below the measured edge of absorption, by our tests."], "structure": {"cell": {"a": 5.215, "b": 9.976, "c": 10.534, "beta": 96.55}, "sites": [["Mg", "2a", 0.0117, 0.0009, 0.3967], ["Mg", "2a", 0.2316, 0.817, 0.9525], ["Mg", "2a", 0.3398, 1, 0.7331], ["Ti", "2a", 0.1024, 0.3174, 0.3765], ["Ti", "2a", 0.1094, 0.6823, 0.3776], ["Ti", "2a", 0.2237, 0.1882, 0.9571], ["Ti", "2a", 0.3194, 0.4984, 0.9359], ["Ti", "2a", 0.4449, 0.3125, 0.711], ["Ti", "2a", 0.4452, 0.6927, 0.7101], ["O", "2a", 0.0289, 0.0034, 0.5911], ["O", "2a", 0.0713, 0.6267, 0.9827], ["O", "2a", 0.0979, 0.3662, 0.9835], ["O", "2a", 0.1387, 0.1807, 0.7741], ["O", "2a", 0.1482, 0.8183, 0.7633], ["O", "2a", 0.1795, 0.3147, 0.5664], ["O", "2a", 0.1919, 0.6857, 0.5622], ["O", "2a", 0.2603, 0.1397, 0.3515], ["O", "2a", 0.2624, 0.8644, 0.3486], ["O", "2a", 0.2878, 0.5032, 0.7497], ["O", "2a", 0.4044, 0.3659, 0.3159], ["O", "2a", 0.4051, 0.0079, 0.9306], ["O", "2a", 0.4137, 0.6377, 0.3186], ["O", "2a", 0.4787, 0.1816, 0.1059], ["O", "2a", 0.4902, 0.8202, 0.1088]], "relaxed_in": "r²SCAN", "starting_structure": "a calculated one from the Materials Project"}, "values": {"mean_charges_e": {"Mg": 1.77, "Ti": 2.34, "O": -1.29}, "charges_of_unlike_sites_e": {"O1": -1.4, "O2": -1.23, "O3": -1.24, "O4": -1.3, "O5": -1.35, "O6": -1.32, "O7": -1.29, "O8": -1.23, "O9": -1.22, "O10": -1.35, "O11": -1.22, "O12": -1.36, "O13": -1.22, "O14": -1.3, "O15": -1.31}, "mean_basin_volumes_Å3": {"Mg": 4.6, "Ti": 7.1, "O": 14.4}}, "ground_state": {"method": "r²SCAN", "program": "our DFT code", "energy_above_hull_meV_per_atom": 0, "magnetic_order": "none"}, "run_times": {"this_property": ["Our DFT code, r²SCAN single point with Bader charges (48 atoms, 72 k-points): 63 s on 16 vCPUs (AMD EPYC)."]}}